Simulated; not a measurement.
{"formula": "Hf4C2SeS", "space_group": "P-6m2", "property": "electric field gradients and quadrupole couplings", "method": {"name": "r²SCAN", "program": "dft", "known_error": "In our tests on 74 crystals, 83 quadrupole couplings of various elements lay typically 10% from the measured ones, and within 25% four times in five, though small ones can be far off."}, "notes": ["The gradients are for atoms at rest. Vzz is the tensor's principal value of largest size. A coupling is the size of eQVzz/h, for the isotope's tabulated quadrupole moment Q (Stone, IAEA, INDC(NDS)-0833, 2021). A site's number counts its element's sites in the structure's order.", "Spin–orbit coupling is left out, which can move the gradients at and beside Hf. In our tests it moved some heavy elements' by next to nothing, and Bi's in Bi₂Se₃ by over half."], "caution": "Some of these results are doubtful; see the notes after them.", "structure": {"cell": {"a": 3.406, "c": 12.22}, "sites": [["Hf", "2g", 0, 0, 0.3525], ["Hf", "2h", "1/3", "2/3", 0.1584], ["C", "2i", "2/3", "1/3", 0.2554], ["Se", "1a", 0, 0, 0], ["S", "1d", "1/3", "2/3", 0.5]], "relaxed_in": "r²SCAN", "starting_structure": "a calculated one from the Open Quantum Materials Database"}, "values": {"sites": {"Hf1": {"Vzz_1e21_V_per_m2": 3.63, "asymmetry": 0.0, "isotope": "177Hf", "quadrupole_coupling_size_MHz": 296, "highest_NQR_line_MHz": 63.4}, "Hf2": {"Vzz_1e21_V_per_m2": 5.23, "asymmetry": 0.0, "isotope": "177Hf", "quadrupole_coupling_size_MHz": 427, "highest_NQR_line_MHz": 91.4}, "C": {"Vzz_1e21_V_per_m2": 0.33, "asymmetry": 0.0}, "Se": {"Vzz_1e21_V_per_m2": 10.0, "asymmetry": 0.0}, "S": {"Vzz_1e21_V_per_m2": 2.77, "asymmetry": 0.0, "Vzz_axis": "along c", "isotope": "33S", "quadrupole_coupling_size_MHz": 4.65, "highest_NQR_line_MHz": 2.33}}}, "ground_state": {"method": "r²SCAN", "program": "dft", "energy_above_hull_meV_per_atom": 2, "magnetic_order": "none"}, "notes_on_the_results": {"notes": ["By Löwdin's projections, S's p orbital along the axis of Vzz holds 1.52 electrons, and the two across it 1.57 each on average. These counts move charge from anions to cations, so they compare only between sites with like neighbours, and to about 0.03 electron. In our tests an imbalance of under 0.2 electron followed the gradient poorly.", "At Hf1, Hf2, C and Se, a coarser mesh of k-points may change the gradient by up to a quarter, or by 0.04 × 10²¹ V/m² where it is small."]}, "run_times": {"this_property": ["r²SCAN single point with electric field gradients (8 atoms, 4,032 k-points): 25 s on 16 vCPUs (AMD EPYC).", "r²SCAN single point with electric field gradients (8 atoms, 2,166 k-points): 51 s on 4 vCPUs (AMD EPYC).", "r²SCAN single point (8 atoms, 900 k-points): 40 s on 4 vCPUs (AMD EPYC).", "Together these used 13 vCPU-minutes."]}}